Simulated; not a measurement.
{"film": "amorphous In–Ga oxide (In:Ga = 3:1)", "defect": "one added F", "method": "Plane-wave PAW DFT in our DFT code, at the one k-point (¼, ¼, ¼) and at the film's own fixed lattice. r²SCAN found the structures, with the middle of a smooth cutoff at 330 eV in the searches and then at 540 eV. HSE06, DD-PBE0 and HISS are single points at those structures, at 510 eV. DD-PBE0 has 1/ε∞ = 0.255 of exact exchange, by the film's calculated ε∞, and HISS is a double range-separated hybrid. An even number of electrons was relaxed without spin, and then tested for a lower magnetic state in r²SCAN, but not in the hybrids. \"HSE06, relaxed\" is no single point, but has each structure converged again in HSE06. At each charge DFT relaxed starting structures about the site. Where a first round of those gave a form of the wanted sort, with an even number of electrons, a learned potential proposed more. The lowest form of that sort was taken, which needn't be the lowest in the cell. Where hops were searched, it then settled, step by step, into any lower minimum that it reaches with its charge kept, either over less than 0.2 eV or, if that minimum is no hop away, by a way no higher than its lowest hop. The film wasn't annealed about it. Only the ion F⁻ was searched, between the film's atoms or in the place of an O that it pushes out. The first starts lay within about 3.5 Å of the chosen O, and were followed wherever they relaxed to. A formation energy has the Fermi level at the same method's conduction edge, counts F from ½F₂ at rest, and has Kumagai and Oba's correction for a charge's images. A site that has no such form, as one that traps nothing, has no value. Two sites that lead to one form count once. Each quantity is over the sites that have it in all the methods shown, if there are at least four, and a method that lacks over a fifth of its sites isn't shown. Any groups are by the metals about the defect's anion, or for a level or a filling about the O that was taken out.", "film's_making": "The film is modelled by 8 cubic, periodic and stoichiometric cells of 180 atoms, with no surface and no hydrogen of their own. A learned potential cooled each from a melt, at 10 K/ps from 1,900 to 700 K, at no pressure. r²SCAN relaxed the cells to zero pressure, though a cube keeps a shear stress of about 1 GPa, and aged them: it put a vacancy (neutral, and +2) or a proton at each O, or a hydride beside each metal atom, relaxed, undid that and relaxed again, and kept any form that was over 0.04 eV lower with no O–O or metal–metal bond. A wider search can still find lower ones. A sputtered or ALD film isn't made so, and its structure may differ.", "known_errors": {"levels": "At 30 sites of ten such defects in three compositions, r²SCAN's search was repeated with up to twice the starts and other random shakes. Of their 55 forms, 51 kept their energy within 0.05 eV. The other four differed by 0.3 to 0.5 eV (20 to 35% of r²SCAN's mean gap), two each way, so a search can miss a lower form. In cells four times as large, relaxed again in r²SCAN at the lower cutoff and with no new search, 55 formation energies moved by 0.13 eV, and 39 levels by 0.12 (root mean squares; both about 9% of that gap). Those of charged added O, of two holes and of two trapped electrons moved by up to 0.5. At the same structures, 16 r²SCAN levels differed in VASP by 0.04 eV, and 47 formation energies by 0.08 (root mean squares; 3 and 6% of that gap)."}, "lab_check": {"levels": "No energy or level of this defect in an amorphous film was compared with a measurement, so those and their trends with composition are unchecked. In crystals, the enthalpies of making ZnF₂ and GaF₃ from their metals' oxides and F₂, with O₂ given off, were compared with measured ones, at 298 K and with r²SCAN's harmonic modes. HSE06's were 2.5% off (0.05 eV for each F; a root mean square), within our bar of 0.2 eV, r²SCAN's and DD-PBE0's 3%, and HISS's 6%. HSE06's gap of amorphous InGaZnO₄ is 21% under measured ones, and DD-PBE0's and HISS's are 8 to 9% over."}, "density_g/cm³": 6.51, "sites": "16 in 8 cells, each an O that was chosen at random, apart from its cell's others", "of_which_had_their_hops_searched,_and_so_could_settle_lower": 16, "mean_gap_eV": {"r²SCAN": 1.3, "HSE06": 2.27, "DD-PBE0": 3.01, "HISS": 3.22, "HSE06, relaxed": 2.33}, "the formation energy at charge −1, in eV": {"sites": 13, "mean": {"r²SCAN": -2.74, "HSE06": -2.65, "DD-PBE0": -2.99, "HISS": -3.34, "HSE06, relaxed": -2.68}, "standard_deviation": {"r²SCAN": 0.2, "HSE06": 0.22, "DD-PBE0": 0.22, "HISS": 0.28, "HSE06, relaxed": 0.22}, "least": {"r²SCAN": -3.03, "HSE06": -2.94, "DD-PBE0": -3.28, "HISS": -3.71, "HSE06, relaxed": -2.97}, "most": {"r²SCAN": -2.3, "HSE06": -2.17, "DD-PBE0": -2.51, "HISS": -2.77, "HSE06, relaxed": -2.2}, "HSE06's_mean_by_the_metals": {"In2": "-2.81 at 4 sites", "InGa": "-2.62 at 3 sites"}}}